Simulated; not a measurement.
{"formula": "C6H8CaN2O8S2", "space_group": "P-1", "property": "refractive index and optical absorption", "method": {"name": "r²SCAN+rVV10 by independent particles, moved to HSE06's gap, without excitons, local fields, phonons or spin–orbit coupling", "program": "dft", "known_error": "In our tests on 54 crystals with direct gaps over 1.2 eV, it missed the refractive index measured below the gap by 3% on average, while Abbe numbers were about a quarter too high, and absorption near the edge was often only half the measured."}, "notes": ["Local fields would lower the index and the absorption most for light polarised perpendicular to its chains.", "The onsets share the error of HSE06's gap. In our tests on 150 semiconductors to which it gave 1 to 4 eV, HSE06 missed the measured gap by 0.3 eV on average, and was up to about 1 eV too narrow in ionic ones.", "Coordinates of k are in the reciprocal axes of the conventional cell.", "The remaining notes are on the crystal's structure and ground state.", "The gap in r²SCAN+rVV10 is typically 20 to 30% too narrow, by our tests."], "structure": {"cell": {"a": 6.984, "b": 7.857, "c": 11.373, "alpha": 93.37, "beta": 100.05, "gamma": 110.93}, "sites": [["Ca", "2i", 0.0666, 0.2164, 0.422], ["C", "2i", 0.0059, 0.5396, 0.9464], ["C", "2i", 0.1647, 0.2247, 0.7172], ["C", "2i", 0.2181, 0.7314, 0.1299], ["C", "2i", 0.3001, 0.3335, 0.8333], ["C", "2i", 0.3645, 0.8868, 0.2219], ["C", "2i", 0.4752, 0.4359, 0.0404], ["O", "2i", 0.0766, 0.0553, 0.7184], ["O", "2i", 0.1527, 0.3143, 0.6299], ["O", "2i", 0.2184, 0.7022, 0.664], ["O", "2i", 0.2376, 0.0062, 0.5031], ["O", "2i", 0.2403, 0.5394, 0.4413], ["O", "2i", 0.2792, 0.2686, 0.2814], ["O", "2i", 0.3944, 0.8544, 0.3298], ["O", "2i", 0.4449, 0.0384, 0.1846], ["N", "2i", 0.1129, 0.5679, 0.1562], ["N", "2i", 0.4261, 0.5065, 0.8434], ["H", "2i", 0.2021, 0.5794, 0.6837], ["H", "2i", 0.2644, 0.6148, 0.5174], ["H", "2i", 0.2657, 0.6236, 0.3811], ["H", "2i", 0.2777, 0.9507, 0.4369], ["H", "2i", 0.3145, 0.1746, 0.2408], ["H", "2i", 0.3427, 0.7908, 0.7208], ["H", "2i", 0.3652, 0.054, 0.5676], ["H", "2i", 0.3865, 0.3825, 0.2709], ["S", "2i", 0.1779, 0.7642, 0.9784], ["S", "2i", 0.296, 0.2298, 0.9639]], "relaxed_in": "r²SCAN+rVV10", "starting_structure": "a calculated one from the Materials Cloud three-dimensional crystals database, as copied in the data set Massive Atomic Diversity"}, "values": {"refractive_index_at_long_wavelengths": 1.84, "electronic_permittivity": 3.37, "refractive_index_at_589_nm": 1.91, "refractive_index_at_589_nm_by_polarisation": {"at 17° from a": 1.57, "at 37° from c": 1.96, "at 58° from c": 2.15}, "birefringence_at_long_wavelengths": 0.469, "birefringence_at_589_nm": 0.58, "abbe_number": 13, "onset_of_direct_absorption_at_1_per_μm_eV": 3.56, "onset_above_band_gap_eV": 0.02, "onset_of_direct_absorption_at_10_per_μm_eV": 3.64, "direct_absorption_at_589_nm_per_μm": 0, "efficiency_of_an_ideal_solar_cell_0.5_μm_thick_by_direct_absorption_percent": 1.0}, "ground_state": {"method": "r²SCAN+rVV10", "program": "dft", "energy_above_hull_meV_per_atom": 143, "magnetic_order": "none"}, "notes_on_the_results": {"notes": ["Every transition is moved up by 0.69 eV, which makes the least direct gap 3.56 eV, as in HSE06. The band gap in HSE06 is 3.54 eV, and without phonons nothing is absorbed between the two.", "The transition across r²SCAN+rVV10's least direct gap, at the zone-boundary point k = (0, 0, 0.5), is weak: its Kane energy 2|p|²/m is 0.23 eV, as a mean over polarisations. The first transition at that point whose mean Kane energy is 1 eV or more lies 0.32 eV higher. But absorption is strong just above that gap, so the transition across the least direct gap doesn't describe the edge.", "Some polarisation reaches 1 per μm at 3.56 eV, and at 3.79 eV all of them do, a spread of 0.22 eV. The first polarisation lies at 57° from a and the last at 25° from a, 79° apart.", "Up to 11 eV, the mean ε₂, smoothed by 0.1 eV, has 5 peaks, of which the lowest in energy and the most prominent are 6.3 at 3.9 eV, 3.3 at 6.7 eV, 2.6 at 7.4 eV and 3.2 at 8.9 eV."]}, "run_times": {"this_property": ["HSE06 single point with band energies (54 atoms, 18 k-points, bands at 7 k-points): 47 s on 32 vCPUs (AMD EPYC).", "r²SCAN+rVV10 single point with independent-particle optics (54 atoms, 40 k-points, 257 bands, k·p interpolation between the k-points): 72 s on 16 vCPUs (AMD EPYC).", "r²SCAN+rVV10 single point with independent-particle optics (54 atoms, 40 k-points, 1 k-point for the optics, 87 empty bands): 40 s on 16 vCPUs (AMD EPYC).", "Together these used 55 vCPU-minutes."]}}